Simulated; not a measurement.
{"formula": "UPtGe", "space_group": "Imm2", "property": "electric field gradients and quadrupole couplings", "method": {"name": "r²SCAN", "program": "dft", "known_error": "These runs use the DFT code's usual PAW data, as the ground state did."}, "notes": ["The gradients are for atoms at rest. Vzz is the tensor's principal value of largest size. A coupling is the size of eQVzz/h, for the isotope's tabulated quadrupole moment Q (Stone, IAEA, INDC(NDS)-0833, 2021). A site's number counts its element's sites in the structure's order.", "Spin–orbit coupling is left out, which can move the gradients at and beside U and Pt. In our tests it moved some heavy elements' by next to nothing, and Bi's in Bi₂Se₃ by over half.", "We haven't compared a gradient at Pt with measurement, so the known error doesn't cover it.", "The gradients are those of the magnetic state, whose order, uneven filling of the orbitals or slight distortion can give a site a gradient or an asymmetry that the structure's symmetry forbids. Where it makes a site's atoms differ, the largest is given. An NQR line leaves out the hyperfine field of that order, which would split it.", "The remaining notes are on the crystal's structure and ground state.", "A partly filled 5f shell has several states in r²SCAN, and a calculation can end in one that is up to 0.1 eV per atom above the lowest, with another gap and another ranking of the magnetic orders. In our tests, r²SCAN's volumes for metals with moments on uranium ran from 4% too small to 7% too large.", "DFT can miss strong correlation in the 5f bands of uranium, so the real states at the Fermi level may be quite different.", "r²SCAN can give a metal moments that are too large, or that the real one lacks, and can choose the wrong order."], "caution": "Some of these results are doubtful; see the notes after them.", "values": {"sites": {"U1": {"Vzz_1e21_V_per_m2": null}, "U2": {"Vzz_1e21_V_per_m2": null}, "Pt": {"Vzz_1e21_V_per_m2": 25.7, "asymmetry": 0.09, "Vzz_axis": "at 82° to its shortest bond (to Ge)"}, "Ge": {"Vzz_1e21_V_per_m2": 6.73, "asymmetry": 0.04, "isotope": "73Ge", "quadrupole_coupling_size_MHz": 31.9, "highest_NQR_line_MHz": 5.31}}}, "structure": {"cell": {"a": 4.375, "b": 7.252, "c": 7.582}, "sites": [["U", "2a", 0, 0, 0], ["U", "2b", 0, 0.5, 0.0559], ["Pt", "4d", 0, 0.2144, 0.3599], ["Ge", "4d", 0, 0.2848, 0.6892]], "relaxed_in": "r²SCAN", "starting_structure": "a measured one from the Crystallography Open Database"}, "ground_state": {"method": "r²SCAN", "program": "dft", "energy_above_hull_meV_per_atom": 0, "magnetic_order": "antiferromagnetic"}, "notes_on_the_results": {"notes": ["In 10²¹ V/m², Vzz comes out as −8.23 (asymmetry 0.36) at U1 and −10.1 (asymmetry 0.93) at U2. That isn't given as a value, since the f shell may be partly filled, and this calculation can't be relied on for which of its orbitals are filled.", "Among the atoms of Pt, Vzz lies along 2 different directions.", "By Löwdin's projections in the DFT code, Pt's d orbitals hold 8.85 electrons, and dxy + dx²−y² − (dxz + dyz)/2 − dz² is −0.06, with z along the axis of Vzz. These counts move charge from anions to cations, so they compare only between sites with like neighbours, and to about 0.03 electron. A positive imbalance makes Vzz more positive, but uneven p orbitals, which aren't counted, often outweigh it.", "The gradient at Pt is what is left of large parts that cancel.", "At Ge, a coarser mesh of k-points may change the gradient by up to a quarter, or by 0.04 × 10²¹ V/m² where it is small.", "Where the asymmetry is near 1, Vzz's sign and axis say little.", "The remaining notes are on the crystal's structure and ground state.", "The ground state's moments on uranium are the spins alone, without the orbital moments that spin–orbit coupling brings. The real moments on uranium, and their order, may be quite different, and in many such metals they vanish."]}, "run_times": {"this_property": ["r²SCAN single point with electric field gradients (12 atoms, 968 k-points, spin-polarised): 5.6 min on 16 vCPUs (Intel Xeon).", "r²SCAN single point with electric field gradients on a coarser k-mesh as a check (12 atoms, 384 k-points, spin-polarised): 2.3 min on 16 vCPUs (Intel Xeon).", "r²SCAN single point (12 atoms, 384 k-points, spin-polarised): 4.3 min on 16 vCPUs (AMD EPYC).", "Together these used 3.3 vCPU-hours."]}}